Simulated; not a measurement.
{"title": "Dissociative adsorption, on bare Al(111): N₂H₄ dissociates at its N–N bond", "sort": "dissociative adsorption", "process": "Steps of this sort occur in chemical vapour and atomic layer deposition. These molecules and this surface are one of many combinations that were calculated for comparison, and need not be a working process.", "equation": "N₂H₄ → NH₂* + NH₂*", "notation": "A star marks what is bound to the surface.", "surface": "bare Al(111)", "molecules": ["N₂H₄, hydrazine"], "series": [{"series": "on several surfaces: N₂H₄ dissociates at its N–N bond", "what_changes": "the surface", "here": "bare Al(111)"}], "method": {"slab": "The slab was cut from the bulk crystal, with 4 atomic layers. The lowest 2 are held at the bulk's places. The cell has r²SCAN+rVV10's own lattice constants. For this record DFT relaxed all but the 32 held atoms of the slab's 64 (Al₆₄), in a periodic cell of 11.28 by 11.28 Å at 120° (1.10 nm²) that is 25 Å high.", "dft": "Plane-wave PAW DFT in our DFT code, with a cutoff of 510 eV (around which the plane waves fade out), a 3×3 mesh of k-points centred on Γ, Gaussian smearing of 0.2 eV and a dipole correction. Each gas is one molecule in a box, at the same cutoff. Structures were converged on r²SCAN+rVV10's own forces, to 0.03 eV/Å unless a doubt says otherwise, by our optimiser, in which a learned potential only chooses the next point. Each energy is then a single point with a search for lower electronic states, magnetic ones included. The values in rev-vdW-DF2 and RPBE are such single points on r²SCAN+rVV10's structures, and not those methods' own minima or saddles. RPBE has no dispersion term, so can put a state that dispersion binds, as it does a large adsorbed molecule, far too high.", "search": "Paths were searched with the potential PET-MAD (PET-MAD-S 1.6, learned from r²SCAN without spin), with D3(BJ) added. From 2 choices of reacting atoms it relaxed 224 poses with the bonds half made, tried to climb from 32 of them to saddles, and drove the bonds from 20 other starts, and found 21 paths, repeats included. The choices were of these sorts: over one Al atom; with the molecule's N brought to an Al atom bonded to nine Al, and its N to an Al atom bonded to nine Al. A second learned potential made 147 further searches for saddles and relaxed 200 poses of the adsorbed gas. 5 of the lowest paths were then tried in DFT. The record gives one that runs downhill from the gas if there is one, and otherwise the lowest, preferring those without side reactions. Each saddle has a negative curvature in DFT, and was followed down on both sides. A lower path, or another reaction altogether, may exist. Any barrier between the gas and the path's start wasn't searched for in DFT.", "zero_point_terms": "They are harmonic, from the vibrations of 7 atoms at and around the reacting bonds, with all the others held. Each is for r²SCAN+rVV10's own states, and needn't suit a method whose value is between others.", "warnings": "The optimiser's points go through the program's interface for dynamics, which can warn of a trajectory's energy whenever the search jumps to an unrelated structure. A real change of electronic state at a given structure shows against its single point, and is then listed as a doubt."}, "known_errors": ["This sort of step missed our check against measurements. Against 10 barriers from the gas to the dissociation of H₂, CH₄ and NH₃ on elemental metals, derived from experiments, r²SCAN+rVV10 was off by 0.34 eV on average (55% of their mean size), and too low in 9. Of 24 differences over 0.3 eV between those cases, r²SCAN+rVV10 had the right sign in 24, and was off by 0.26 eV (35%) on average. Most of the references are for a rigid face, where ours relaxes. That of H₂ on Ru is on the way in from the gas, where ours is a later saddle. No precursor was checked.", "In 97 random steps of this kind, searched with one potential, a second search with twice the tries found a path more than 0.1 eV lower, or one with no barrier, in 16, where barriers averaged 0.9 eV. Three slower ones hadn't ended, and neither search can find a mechanism that wasn't among its routes.", "On our structures, mostly of non-metals, VASP's single points repeated 133 of r²SCAN+rVV10's barriers to 0.008 eV on average (1% of their mean size), and 159 reaction energies to 0.012 eV (1%). A finer k-mesh moved such values by under 0.01 eV on average (under 1%), and by 0.17 eV at most.", "Energies are electronic ones, extrapolated to no smearing, with no zero-point, thermal or entropy terms and no spin–orbit coupling. They hold for this slab and coverage, and the slab's size wasn't varied for this case."], "doubts": ["Some of these results are doubtful; see the notes after them."], "reacting_bonds": {"site_and_mechanism": "over one Al atom (as the search began, since a pair that it drew together doesn't meet on the path)", "bonds_to_break": ["N65–N66"], "pairs_that_the_search_drew_together": ["N65–Al51", "N66–Al51"]}, "outcome": "One saddle was found on the path.", "values": [{"quantity": "barrier", "definition": "The energy of the saddle less that of the adsorbed complex. The path itself starts 0.04 eV above the latter, and no barrier between those two was calculated.", "eV": {"r²SCAN+rVV10": 0.51, "rev-vdW-DF2": 0.41, "RPBE": 0.59}, "agreement": "The slab's 2 methods with dispersion span 0.10 eV, or 20% of r²SCAN+rVV10's value.", "zero_point_term_to_add_eV": {"r²SCAN+rVV10": -0.11}}, {"quantity": "saddle's energy from the gas", "definition": "The energy of the saddle less that of the reactants apart. It's negative where the saddle lies below the gas's level.", "eV": {"r²SCAN+rVV10": -0.41, "rev-vdW-DF2": -0.44, "RPBE": 0.22}, "agreement": "The slab's 2 methods with dispersion agree on the sign, and span 0.03 eV, or 7% of r²SCAN+rVV10's value. RPBE, without dispersion, has the opposite sign to r²SCAN+rVV10.", "zero_point_term_to_add_eV": {"r²SCAN+rVV10": -0.04}}, {"quantity": "reverse barrier", "definition": "The energy of the saddle less that of the path's end.", "eV": {"r²SCAN+rVV10": 2.0, "rev-vdW-DF2": 1.91, "RPBE": 1.96}, "agreement": "The slab's 2 methods with dispersion span 0.09 eV, or 5% of r²SCAN+rVV10's value.", "zero_point_term_to_add_eV": {"r²SCAN+rVV10": 0.11}}, {"quantity": "adsorption energy", "definition": "The energy of the adsorbed complex less that of the reactants apart. It's negative where the gas binds, before it reacts. Only places near the reacting sites were searched.", "eV": {"r²SCAN+rVV10": -0.92, "rev-vdW-DF2": -0.85, "RPBE": -0.37}, "agreement": "The slab's 2 methods with dispersion agree on the sign, and span 0.07 eV, or 8% of r²SCAN+rVV10's value. RPBE, without dispersion, has the same sign as r²SCAN+rVV10.", "zero_point_term_to_add_eV": {"r²SCAN+rVV10": 0.07}}, {"quantity": "reaction energy", "definition": "The energy of the path's end less that of the reactants apart. It's negative where the step releases energy. The product is the minimum in which this path ends, and may not be the lowest.", "eV": {"r²SCAN+rVV10": -2.4, "rev-vdW-DF2": -2.35, "RPBE": -1.74}, "agreement": "The slab's 2 methods with dispersion agree on the sign, and span 0.05 eV, or 2% of r²SCAN+rVV10's value. RPBE, without dispersion, has the same sign as r²SCAN+rVV10.", "zero_point_term_to_add_eV": {"r²SCAN+rVV10": -0.15}}, {"quantity": "reaction energy to the lowest product found", "definition": "The same equation's energy, to the lowest product of a separate search over sites and conformers, which a learned potential proposed and DFT relaxed. No path to that product was calculated. This case's series take this value. Its route or site, before it relaxed: over one Al atom. In it N65 is bonded to H68, H67, Al50 and Al51; N66 is bonded to H70, H69, Al52 and Al51.", "eV": {"r²SCAN+rVV10": -3.35, "rev-vdW-DF2": -3.21, "RPBE": -2.44}, "agreement": "The slab's 2 methods with dispersion agree on the sign, and span 0.14 eV, or 4% of r²SCAN+rVV10's value. RPBE, without dispersion, has the same sign as r²SCAN+rVV10."}], "rate_constants": {"about": "log₁₀ of rates in s⁻¹ over one saddle at one site, by harmonic transition-state theory. Each takes its method's energies, and r²SCAN+rVV10's quantum vibrations of the atoms that the zero-point terms cover, with those under 50 cm⁻¹ raised to that. The spread is that of the methods with dispersion. It isn't the whole error, since tunnelling, other paths, anharmonic motion and the other atoms' entropy are left out. None is given where a barrier is too low for the theory, or from a molecule that the method binds by under 3kT. They haven't been checked against measurements, and aren't rates of growth or etching.", "tables": [{"of": "From the gas over the saddle. It's for a free site and an ideal gas at 1 Torr, and holds while adsorbed molecules mostly desorb again. None is given where they would mostly fill the site.", "rates": [{"celsius": 400, "log10_per_second": {"r²SCAN+rVV10": 4.8, "rev-vdW-DF2": null, "RPBE": 0.1}}]}, {"of": "From the adsorbed complex over the saddle. The molecule can desorb instead, so this doesn't rank gases by how readily they react.", "rates": [{"celsius": 100, "log10_per_second": {"r²SCAN+rVV10": 6.7, "rev-vdW-DF2": 8.1, "RPBE": 5.6}, "spread_in_decades": 1.4}, {"celsius": 200, "log10_per_second": {"r²SCAN+rVV10": 7.9, "rev-vdW-DF2": 9.0, "RPBE": 7.1}, "spread_in_decades": 1.1}, {"celsius": 300, "log10_per_second": {"r²SCAN+rVV10": 8.7, "rev-vdW-DF2": 9.6, "RPBE": 8.0}, "spread_in_decades": 0.9}, {"celsius": 400, "log10_per_second": {"r²SCAN+rVV10": 9.3, "rev-vdW-DF2": 10.1, "RPBE": 8.7}, "spread_in_decades": 0.8}]}, {"of": "Backwards from the path's end over the saddle.", "rates": [{"celsius": 100, "log10_per_second": {"r²SCAN+rVV10": -17.7, "rev-vdW-DF2": -16.6, "RPBE": -17.2}, "spread_in_decades": 1.1}, {"celsius": 200, "log10_per_second": {"r²SCAN+rVV10": -11.9, "rev-vdW-DF2": -11.0, "RPBE": -11.5}, "spread_in_decades": 0.9}, {"celsius": 300, "log10_per_second": {"r²SCAN+rVV10": -8.1, "rev-vdW-DF2": -7.4, "RPBE": -7.8}, "spread_in_decades": 0.7}, {"celsius": 400, "log10_per_second": {"r²SCAN+rVV10": -5.5, "rev-vdW-DF2": -4.9, "RPBE": -5.2}, "spread_in_decades": 0.6}]}]}, "notes": ["Where two minima follow each other on the path, the saddle between them wasn't located. They can differ in conformation or in bonding.", "In the potential, 1 of the 21 paths that were found reached the product with no saddle."], "states": {"about": "All of these are r²SCAN+rVV10's, unless a key names another method. An atom's number is its place in the cell, and a bonded neighbour is any atom within about 1.3 times the sum of the covalent radii, which at a saddle can be a mere contact. Energies count from the surface before the step, with any arriving gas far away. An imaginary wavenumber is from DFT's curvature along a direction that the optimiser's model gave, so its size is a lower limit. Stiff vibrations are the harmonic ones above 1300 cm⁻¹, of the atoms around the reacting bonds alone. Bader's charges are left out where their basins were doubtful, and on a slab with covalent bonds between like atoms, where their signs can mislead. Löwdin's are on another scale, and are too positive by the electrons that their orbitals miss, as their mean shows. Where a molecule has no bound empty level, its LUMO is a state of its box. The dipole is the whole cell's, and is positive where its positive end is on top.", "in_order": [{"state": "the surface before the step", "is": "a minimum", "bonded_neighbours_Å": {"Al51": "9 Al at 2.82 to 2.83"}, "loewdin_charges_e": {"Al51": 0.05, "mean of all atoms": 0.05}, "work_function_eV": 4.14, "dipole_e_Å": 0.0}, {"state": "the arriving gas", "is": "a molecule of N₂H₄", "lengths_Å": {"N65–N66": 1.43}, "stiff_vibrations_per_cm": [1305, 1338, 1673, 1686, 3441, 3453, 3547, 3556], "bonded_neighbours_Å": {"N65": "H68 1.01, H67 1.02, N66 1.43", "N66": "H69 1.01, H70 1.02, N65 1.43"}, "bader_charges_e": {"N65": -0.69, "N66": -0.69}, "loewdin_charges_e": {"N65": -0.51, "N66": -0.51, "mean of all atoms": 0.04}, "homo_lumo_gap_eV": {"r²SCAN+rVV10": 5.77}}, {"state": "the adsorbed complex", "is": "a minimum off the path, the lowest that was found with the gas whole, which may lie at another site", "energy_eV": -0.92, "lengths_Å": {"N65–N66": 1.46, "N66–Al52": 2.09, "H69–Al52": 2.6}, "stiff_vibrations_per_cm": [1474, 1601, 1659, 3376, 3398, 3446, 3469], "bonded_neighbours_Å": {"Al52": "N66 2.09, 9 Al at 2.83 to 3.00", "N65": "H68 1.02, H67 1.02, N66 1.46", "N66": "H69 1.02, H70 1.02, N65 1.46, Al52 2.09", "H69": "N66 1.02"}, "loewdin_charges_e": {"Al52": 0.2, "N65": -0.47, "N66": -0.39, "H69": 0.35, "mean of all atoms": 0.05}, "work_function_eV": 3.73, "dipole_e_Å": 0.26, "other_bonds_since_the_reactants": "Al52–N66 formed"}, {"state": "the path's start", "is": "a minimum", "energy_eV": -0.88, "lengths_Å": {"N65–N66": 1.44, "N65–Al51": 2.11, "N66–Al51": 3.07}}, {"state": "intermediate 1", "is": "a minimum", "energy_eV": -0.75, "lengths_Å": {"N65–N66": 1.45, "N65–Al51": 2.24, "N66–Al51": 3.01}, "other_bonds_since_the_reactants": "Al56–N66 formed"}, {"state": "the saddle", "is": "a saddle", "energy_eV": -0.41, "lengths_Å": {"N65–N66": 1.75, "N65–Al51": 2.04, "N66–Al51": 3.03}, "imaginary_wavenumber_per_cm": 704, "stiff_vibrations_per_cm": [1482, 1514, 3357, 3365, 3487, 3488], "bonded_neighbours_Å": {"Al51": "N65 2.04, 9 Al at 2.79 to 2.94", "N65": "H68 1.02, H67 1.02, N66 1.75, Al51 2.04", "N66": "H69 1.02, H70 1.02, N65 1.75, Al56 2.04"}, "loewdin_charges_e": {"Al51": 0.2, "N65": -0.51, "N66": -0.51, "mean of all atoms": 0.05}, "work_function_eV": 3.13, "dipole_e_Å": 0.63, "other_bonds_since_the_reactants": "Al56–N66 formed"}, {"state": "the path's end", "is": "a minimum", "energy_eV": -2.4, "lengths_Å": {"N65–N66": 3.67, "N65–Al51": 1.82, "N66–Al51": 3.77}, "stiff_vibrations_per_cm": [1541, 1547, 3507, 3520, 3601, 3616], "bonded_neighbours_Å": {"Al51": "N65 1.82, 9 Al at 2.84 to 3.14", "N65": "H67 1.01, H68 1.01, Al51 1.82", "N66": "H69 1.01, H70 1.01, Al56 1.83"}, "loewdin_charges_e": {"Al51": 0.39, "N65": -0.88, "N66": -0.87, "mean of all atoms": 0.05}, "work_function_eV": 3.85, "dipole_e_Å": 0.16, "other_bonds_since_the_reactants": "Al56–N66 formed"}]}, "structures": {"about": "Positions in Å of the reacting groups and the atoms that hold them, with the vacuum along +z. The slab is periodic in its plane, so two bonded atoms may be printed a cell apart. The minima and saddles are r²SCAN+rVV10's.", "the path's start": "Al51 2.83 1.65 13.13; Al56 4.23 4.08 12.87; N65 2.75 1.54 15.24; N66 3.72 2.30 15.99; H67 2.79 0.54 15.44; H68 1.83 1.87 15.50; H69 4.57 2.32 15.44; H70 3.92 1.81 16.86", "the saddle": "Al51 2.81 1.60 13.04; Al56 4.25 4.10 13.03; N65 3.07 2.12 14.99; N66 3.95 3.63 14.99; H67 3.63 1.48 15.56; H68 2.21 2.33 15.50; H69 4.79 3.45 15.54; H70 3.36 4.28 15.51", "the path's end": "Al51 2.82 1.58 13.28; Al56 4.26 4.09 13.24; N65 2.73 1.27 15.08; N66 4.58 4.44 15.01; H67 3.53 1.07 15.66; H68 1.97 1.60 15.67; H69 5.06 3.79 15.62; H70 3.96 5.01 15.57"}, "notes_on_the_results": {"doubts": ["The single point of the saddle has a force of 0.38 eV/Å, where the run that made its structure had 0.02."]}, "run_times": ["search for the step's paths with the learned potential PET-MAD and D3(BJ) (70 atoms): 3,295 s on 16 vCPUs (AMD EPYC).", "first guesses at the step's saddles with the learned potential PET-MAD and D3(BJ) (70 atoms): 264 s on 16 vCPUs (AMD EPYC).", "searches for saddles and their ends with a learned potential, and not DFT, 3 runs (70 atoms): 9 to 79 s each on one shared H100.", "turning groups about their bonds, with no energies: 3 s on 4 vCPUs (AMD EPYC).", "relaxations with a learned potential, and not DFT, 2 runs (70 atoms): 14 to 31 s each on one shared H100.", "checks of the proposed structures with the learned potential PET-MAD and D3(BJ), 2 runs (70 atoms): 17 to 69 s each on 8 vCPUs (Intel Xeon).", "r²SCAN+rVV10 relaxation in our DFT code, with the learned potential PET-MAD choosing the steps, 8 runs (64 to 70 atoms): 28 to 138 s each on 16 vCPUs (AMD EPYC, Intel Xeon).", "r²SCAN+rVV10 single point in our DFT code, with a search for lower electronic states, 12 runs (64 to 70 atoms): 92 to 308 s each on 16 vCPUs (AMD EPYC, AMD EPYC 9755, Intel Xeon, Intel Xeon 6975P-C).", "r²SCAN+rVV10 relaxation of a molecule in our DFT code, with the learned potential PET-MAD choosing the steps (6 atoms): 12 s on 8 vCPUs (AMD EPYC).", "r²SCAN+rVV10 single point of a molecule in our DFT code, with a search for lower electronic states (6 atoms): 12 s on 8 vCPUs (AMD EPYC).", "r²SCAN+rVV10 search for saddles and their ends in our DFT code, with the learned potential PET-MAD choosing the steps (70 atoms): 2,844 s on 16 vCPUs (Intel Xeon).", "search for the lowest product with the learned potential PET-MAD and D3(BJ) (70 atoms): 280 s on 16 vCPUs (AMD EPYC).", "rev-vdW-DF2 single point in our DFT code, with a search for lower electronic states, 2 runs (64 to 70 atoms): 70 to 115 s each on 16 vCPUs (AMD EPYC, Intel Xeon 6975P-C).", "RPBE single point in our DFT code, with a search for lower electronic states, 2 runs (64 to 70 atoms): 71 to 117 s each on 16 vCPUs (AMD EPYC, AMD EPYC 9755).", "rev-vdW-DF2 single point of a molecule in our DFT code, with a search for lower electronic states (6 atoms): 9 s on 8 vCPUs (AMD EPYC).", "RPBE single point of a molecule in our DFT code, with a search for lower electronic states (6 atoms): 5 s on 8 vCPUs (AMD EPYC).", "rev-vdW-DF2 single points on 3 structures in our DFT code, with a search for lower electronic states (70 atoms): 539 s on 16 vCPUs (Intel Xeon).", "RPBE single points on 3 structures in our DFT code, with a search for lower electronic states (70 atoms): 370 s on 16 vCPUs (Intel Xeon).", "r²SCAN+rVV10 force constants by finite differences in our DFT code, 4 runs (64 to 70 atoms): 44 to 686 s each on 16 vCPUs (AMD EPYC, AMD EPYC 9755, Intel Xeon, Intel Xeon 6975P-C).", "r²SCAN+rVV10 force constants by finite differences in our DFT code (6 atoms): 61 s on 8 vCPUs (AMD EPYC)."]}